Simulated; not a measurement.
{"fragment": "C", "formula": "C", "covered_by": "CO*, 8 in the cell, or 7.8 a nm²", "face": "Ir(111)", "about": "Part of a network of reactions for the thermal atomic layer deposition of Ir on itself. The slab was cut from the crystal at rev-vdW-DF2's lattice (a = 3.859 Å), and is 11.1 Å thick, with its lowest 67% of atoms held. In rev-vdW-DF2's tests of this slab with Cl, CO and an adatom, a finer k-mesh than the energies' moved an energy of adsorption by up to 0.02 eV (1.0%), a wider cell (where the site was the same) by 0.05 eV (2.3%), and more held layers by 0.06 eV (2.9%), where the percentages are of those energies' mean size.", "method": "Plane-wave PAW DFT in our DFT code. rev-vdW-DF2 made the structures and vibrations, from starts that learned potentials proposed, and r²SCAN+rVV10, optB88-vdW and RPBE are single points on those structures. optB88-vdW is close kin to rev-vdW-DF2, so their agreement shows little. RPBE has no dispersion, so it binds large fragments too weakly, to the slab and to each other. A star marks what is adsorbed. Energies are electronic, with no zero-point energy unless they say so. PET-MAD ran with D3 dispersion. The slab is Ir96, with its lowest 64 atoms held, in a cell of 1.03 nm² by 27.5 Å, with a dipole correction. Its k-mesh is 2×2 shifted for structures and 3×3 shifted for energies, which are extrapolated from a Gaussian smearing of 0.2 eV. Each energy had a search for lower electronic states. rev-vdW-DF2's also tested for a magnet, and the other methods have spin only where it found one. In a bond or a structure the slab's atoms are marked (s) and the layer's (l), and z is from the slab's highest atom under the layer alone. Atoms count as bonded within 1.22 times the sum of their covalent radii plus 0.1 Å, and hollows of different stacking aren't told apart. Wavenumbers are with the slab held still, so by the reduced mass the stretch of a bond to one of its atoms is too low, by up to about half where that atom is much the lighter. The layer is held still too, so the stretch of a heavy atom's bond to one of its light atoms can be several times too low. The layer's copies are spectators, and whatever the equation names is added to them. Every structure has that same count, which stay whole on the slab but are arranged anew, and its energy is taken against the layer alone, as its own search arranged it, which needn't be the lowest way. What is added can squeeze the spectators into the rest of a small cell, which can cost more than on a wide face at this coverage. Only a metal atom that is added, bare or in a complex, may bond to spectators, and not if one of its ligands is their like. Any other bond to one counts as another species, and so as another step. Whether such a layer would form, or last at a process's temperature, isn't tested here.", "the_layer_alone_in_rev-vdW-DF2": {"copies_by_their_bonds": {"C to 1 Ir": 8}}, "known_errors": ["Against 9 binding energies of H, O and small molecules on Ru, Rh and Ir, derived from measurements, the mean absolute error was 0.33 eV (29% of the mean size) in rev-vdW-DF2, 0.49 (43%) in r²SCAN+rVV10, 0.33 (29%) in optB88-vdW and 0.29 (25%) in RPBE. In rev-vdW-DF2, all of them were too strong. RPBE's error is mostly that of NH₃ and two alkanes, which it binds too weakly or not at all. In rev-vdW-DF2, 7 differences between them of over 0.2 eV (0.61 on average) were 25% off, and 100% had the right sign. So rev-vdW-DF2 missed our pass mark (0.2 eV and 25%, with differences under 50% off and 85% right in sign). Trends between faces are barely tested. No measured case had a halogen, a precursor or a large ligand, or was on Mo or a compound.", "That check is of clean faces. Among spectators only two values were checked, water's binding among O on Ru and CO's barrier to burning among O on Rh (with 0.44 of a layer, against the measured 0.5), and the mean absolute error was 0.18 eV (20% of the mean size) in rev-vdW-DF2, 0.33 (37%) in r²SCAN+rVV10, 0.18 (21%) in optB88-vdW and 0.27 (30%) in RPBE. These are too few for a pass.", "A lower arrangement may exist. A fragment that is no step's reactant has seldom had such a start.", "Of 161 random states and tops on covered faces, a search twice as long from another seed found one lower by over 0.1 eV for 29 (18%), by 1.12 eV at most, and only a higher one for 25. It found one for 1 of the 2 that had none.", "In 14 random cases with no spin in the narrower cells, VASP's r²SCAN+rVV10 gave the saddles' heights over their two ends within 0.008 eV of this program's on average (1.0% of their mean size), and 0.04 eV at worst."], "search": "The learned potential PET-MAD relaxed 72 starts, and then 32 changes to the lowest. Some were set aside, as a spectator broke up (9 starts); it bonded to a spectator (7 starts). Another learned potential relaxed the lowest again. DFT relaxed 3 of the proposed structures.", "reaction": "CH4(g) → C* + 2 H2(g)", "its_energy_eV": {"covered": {"rev-vdW-DF2": 1.83, "r²SCAN+rVV10": 1.88, "optB88-vdW": 1.9, "RPBE": 2.32, "range": "0.49 eV, 25% of their mean size (0.07 eV without RPBE)", "signs": "agree"}, "clean": {"rev-vdW-DF2": 1.38, "r²SCAN+rVV10": 1.4, "optB88-vdW": 1.46, "RPBE": 1.74}}, "rise_from_the_clean_face_eV": {"rev-vdW-DF2": 0.44, "r²SCAN+rVV10": 0.47, "optB88-vdW": 0.44, "RPBE": 0.58, "range": "0.14 eV, 29% of their mean size (0.03 eV without RPBE)", "signs": "agree"}, "in_rev-vdW-DF2": {"bonded": "C to 3 Ir", "bonded_on_the_clean_face": "C to 3 Ir", "bonds_to_the_slab_Å": {"C1–Ir(s)": [1.93, 1.94, 1.96]}, "bader_charge_e": -0.46, "work_function_eV": {"the_layer_alone": 6.23, "with_it": 6.23}, "wavenumbers_cm-1": "526 547 603", "to_the_nearest_spectators_Å": ["C1–C(l) 3.13", "C1–C(l) 3.19", "C1–C(l) 3.39"], "structure_Å": "C1 0.00 0.00 0.84; Ir(s) -1.43 -0.81 -0.22; Ir(s) 1.41 -0.80 -0.19; Ir(s) 0.00 1.63 -0.21; C(l) -0.15 -2.98 1.80; C(l) -2.79 1.22 1.79; C(l) 2.67 1.83 1.84"}, "run_times": ["a search for a fragment's layers with the learned potential PET-MAD (136 atoms): 3,047 s on 16 vCPUs (AMD EPYC).", "anneals by molecular dynamics, and relaxations with a learned potential, and not DFT (112 atoms): 83 s on one shared H100.", "relaxations with a learned potential, and not DFT, 2 runs (112 to 113 atoms): 1 to 2 s each on one shared H100.", "rev-vdW-DF2 relaxation of a slab in our DFT code, 8 runs (112 to 113 atoms): 79 to 193 s each on 16 vCPUs (AMD EPYC, Intel Xeon).", "rev-vdW-DF2 single point on a slab in our DFT code, with a search for lower electronic states, 3 runs (112 to 113 atoms): 47 to 1,646 s each on 16 vCPUs (AMD EPYC, Intel Xeon).", "a search for a fragment's poses with the learned potential PET-MAD (97 atoms): 49 s on 16 vCPUs (AMD EPYC).", "a search for a fragment's poses among spectators with the learned potential PET-MAD (113 atoms): 242 s on 16 vCPUs (AMD EPYC).", "r²SCAN+rVV10 single point on a slab in our DFT code, with a search for lower electronic states, 2 runs (112 to 113 atoms): 332 to 358 s each on 16 vCPUs (AMD EPYC).", "optB88-vdW single point on a slab in our DFT code, with a search for lower electronic states, 2 runs (112 to 113 atoms): 72 to 87 s each on 16 vCPUs (AMD EPYC, Intel Xeon).", "RPBE single point on a slab in our DFT code, with a search for lower electronic states, 2 runs (112 to 113 atoms): 49 to 96 s each on 16 vCPUs (AMD EPYC).", "rev-vdW-DF2 force constants of an adsorbate by finite differences in our DFT code (113 atoms): 305 s on 16 vCPUs (AMD EPYC)."]}